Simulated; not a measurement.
{"formula": "Ho3TaO7", "space_group": "C222_1", "property": "phonon spectrum", "method": {"name": "harmonic phonons by finite displacements in r²SCAN", "program": "Our DFT code for the forces and phonopy 4.13 for the interpolation, with our own scripts for the force constants and sums", "known_error": "In our tests of r²SCAN on insulators without moments, the highest optical frequency at Γ, without any longitudinal shift, was typically 1.3% from the measured one (91 crystals) and the entropy at 298 K 1.2% (62), with nine in ten within about 6 and 4%, but one soft polar mode was 30% too low."}, "notes": ["The force constants are from frozen waves at 6 distinct wavevectors, on a superlattice that is at least 12 Å across.", "The LO–TO splitting is from Born charges and ε∞ found by perturbation theory in our DFT code with r²SCAN.", "The optical frequencies at Γ are without the shift of the longitudinal modes.", "The sums over the modes are given whether or not the crystal survives to each temperature, and leave out anharmonicity and thermal expansion.", "The sums also lack the part of the 4f electrons that are held in the core.", "An instability between the calculated wavevectors could be missed, as could a weak one to a uniform strain.", "The Debye temperature is that of a Debye spectrum with the same mean frequency, and can lie far from the usual one, which rests on the sound waves.", "The dispersion's lines are in the reciprocal axes of the conventional cell, and run from Γ up to the wave that doubles the primitive cell. A point with * is interpolated, which is least sure for the lowest branches, and can make a real mode imaginary. At ζ = 0 the longitudinal modes have their shift for that direction.", "Wavevectors q are in the reciprocal axes of the conventional cell. After ≡ comes the shortest equivalent one.", "Our tests of these vibrations against measurement had no crystal with a partly filled 4f shell in the core.", "The values leave out spin–orbit coupling.", "The remaining notes are on the crystal's structure and ground state.", "Ho is calculated as trivalent, with its 4f electrons held in the core, so their moment and levels are left out. Its PAW file is pslibrary's, regenerated with an added f projector that was set by agreement with VASP.", "The gap in r²SCAN is usually too narrow, but the 4f levels that are left out, above all Pr's and Tb's, can really lie inside a wide gap, and make the real one narrower still.", "The ground state's values with spin–orbit coupling are our DFT code's without it, plus the changes that VASP finds in r²SCAN, since our DFT code can't add it with our PAW files that hold 4f electrons in the core."], "caution": "Some of these results are doubtful; see the notes after them.", "values": {"has_imaginary_modes": null, "highest_frequency_cm-1": 900, "optical_frequencies_at_gamma_cm-1": [71, 82, 83, 87, 92, 94, 103, 119, 123, 124, 129, 135, 138, 150, 158, 160, 167, 174, 176, 179, 198, 202, 226, 240, 252, 259, 276, 288, 292, 292, 306, 307, 313, 317, 317, 333, 345, 364, 366, 384, 388, 401, 404, 411, 430, 438, 457, 475, 478, 490, 496, 519, 527, 545, 570, 585, 624, 672, 681, 693, 723, 801, 898], "highest_longitudinal_frequency_at_gamma_cm-1": 900, "frequencies_at_zone_boundary_cm-1": {"q = (1, 0, 0) ≡ (0, 1, 0)": [16, 81, 85, 86, 86, 90, 92, 95, 98, 101, 106, 112, 112, 125, 130, 133, 134, 149, 154, 176, 177, 187, 188, 200, 210, 219, 236, 249, 273, 284, 292, 297, 306, 308, 315, 326, 342, 346, 348, 350, 353, 363, 376, 384, 389, 392, 422, 446, 449, 455, 491, 493, 505, 519, 544, 553, 579, 584, 615, 645, 663, 693, 723, 736, 803, 895], "q = (1/2, 1/2, 0)": [43, 52, 66, 67, 70, 81, 84, 100, 105, 110, 111, 115, 119, 124, 132, 143, 153, 157, 162, 164, 173, 182, 185, 193, 210, 220, 252, 256, 269, 272, 282, 291, 298, 315, 320, 321, 333, 336, 345, 351, 362, 368, 377, 387, 400, 427, 430, 436, 438, 460, 465, 494, 504, 514, 528, 550, 565, 604, 611, 625, 680, 684, 714, 745, 802, 897], "q = (1/2, 1/2, 1/2)": [51, 51, 72, 72, 84, 84, 99, 99, 108, 108, 115, 115, 131, 131, 137, 137, 160, 160, 172, 172, 177, 177, 186, 186, 192, 192, 249, 249, 271, 271, 288, 288, 310, 310, 320, 320, 331, 331, 353, 353, 366, 366, 389, 389, 411, 411, 433, 433, 449, 449, 474, 474, 502, 502, 536, 536, 595, 595, 629, 629, 694, 694, 709, 709, 860, 860], "q = (1, 0, 1/2) ≡ (0, 1, 1/2)": [63, 63, 87, 87, 93, 93, 96, 96, 101, 101, 108, 108, 123, 123, 137, 137, 147, 147, 180, 180, 183, 183, 190, 190, 199, 199, 238, 238, 266, 266, 308, 308, 309, 309, 318, 318, 336, 336, 342, 342, 361, 361, 393, 393, 399, 399, 441, 441, 448, 448, 477, 477, 508, 508, 542, 542, 595, 595, 647, 647, 684, 684, 704, 704, 860, 860], "q = (0, 0, 1/2)": [64, 64, 71, 71, 82, 82, 100, 100, 112, 112, 117, 117, 119, 119, 146, 146, 152, 152, 160, 160, 170, 170, 188, 188, 205, 205, 243, 243, 276, 276, 298, 298, 310, 310, 322, 322, 331, 331, 349, 349, 370, 370, 386, 386, 418, 418, 433, 433, 446, 446, 472, 472, 500, 500, 532, 532, 585, 585, 602, 602, 703, 703, 711, 711, 863, 863]}, "dispersion_cm-1": {"(ζ, 0, 0)": {"ζ = 0": [0, 0, 0, 71, 82, 83, 87, 92, 94, 103, 123, 124, 126, 129, 135, 138, 150, 157, 160, 171, 176, 179, 194, 198, 202, 226, 240, 252, 263, 276, 288, 291, 292, 307, 308, 313, 317, 332, 333, 364, 365, 384, 388, 400, 404, 411, 430, 430, 457, 475, 475, 478, 490, 513, 527, 545, 570, 580, 585, 663, 672, 681, 723, 734, 801, 900], "ζ = 1/2*": [33, 41, 60, 66, 76, 83, 93, 100, 105, 114, 115, 118, 124, 127, 131, 134, 146, 146, 155, 176, 177, 183, 189, 192, 210, 221, 248, 256, 276, 277, 281, 294, 298, 301, 314, 324, 333, 344, 350, 352, 356, 370, 379, 386, 401, 422, 427, 428, 442, 463, 467, 492, 506, 513, 528, 552, 564, 601, 608, 651, 662, 688, 723, 730, 802, 897], "ζ = 1": [16, 81, 85, 86, 86, 90, 92, 95, 98, 101, 106, 112, 112, 125, 130, 133, 134, 149, 154, 176, 177, 187, 188, 200, 210, 219, 236, 249, 273, 284, 292, 297, 306, 308, 315, 326, 342, 346, 348, 350, 353, 363, 376, 384, 389, 392, 422, 446, 449, 455, 491, 493, 505, 519, 544, 553, 579, 584, 615, 645, 663, 693, 723, 736, 803, 895]}, "(0, ζ, 0)": {"ζ = 0": [0, 0, 0, 71, 82, 83, 87, 92, 94, 103, 119, 123, 129, 129, 135, 138, 150, 157, 165, 167, 174, 177, 179, 200, 213, 228, 240, 252, 259, 276, 288, 291, 306, 307, 313, 317, 317, 333, 345, 356, 364, 366, 385, 401, 404, 410, 430, 438, 457, 473, 475, 490, 496, 519, 527, 530, 545, 570, 619, 624, 681, 693, 723, 745, 801, 898], "ζ = 1/2*": [33, 51, 65, 78, 87, 90, 94, 98, 104, 105, 110, 115, 118, 124, 127, 130, 138, 144, 158, 160, 176, 190, 195, 204, 214, 215, 240, 253, 260, 276, 286, 296, 308, 315, 317, 318, 333, 343, 348, 357, 358, 361, 374, 384, 395, 404, 438, 442, 443, 470, 485, 487, 499, 524, 533, 550, 551, 577, 617, 634, 675, 692, 724, 740, 803, 897], "ζ = 1": [16, 81, 85, 86, 86, 90, 92, 95, 98, 101, 106, 112, 112, 125, 130, 133, 134, 149, 154, 176, 177, 187, 188, 200, 210, 219, 236, 249, 273, 284, 292, 297, 306, 308, 315, 326, 342, 346, 348, 350, 353, 363, 376, 384, 389, 392, 422, 446, 449, 455, 491, 493, 505, 519, 544, 553, 579, 584, 615, 645, 663, 693, 723, 736, 803, 895]}, "(0, 0, ζ)": {"ζ = 0": [0, 0, 0, 71, 82, 83, 87, 94, 94, 103, 119, 123, 124, 130, 135, 139, 150, 158, 160, 167, 174, 176, 179, 198, 202, 226, 246, 259, 276, 281, 291, 292, 306, 307, 313, 317, 317, 333, 345, 358, 366, 384, 388, 401, 403, 411, 430, 434, 438, 457, 478, 484, 496, 504, 519, 545, 570, 585, 592, 624, 672, 693, 723, 751, 801, 898], "ζ = 1/4*": [36, 38, 65, 73, 83, 83, 91, 94, 104, 107, 118, 118, 121, 123, 136, 145, 149, 160, 160, 168, 169, 174, 189, 192, 196, 220, 240, 253, 276, 284, 293, 294, 307, 309, 319, 322, 326, 334, 340, 359, 362, 376, 386, 396, 406, 419, 428, 439, 443, 450, 474, 479, 498, 502, 522, 541, 576, 586, 594, 616, 683, 698, 717, 734, 826, 890], "ζ = 1/2": [64, 64, 71, 71, 82, 82, 100, 100, 112, 112, 117, 117, 119, 119, 146, 146, 152, 152, 160, 160, 170, 170, 188, 188, 205, 205, 243, 243, 276, 276, 298, 298, 310, 310, 322, 322, 331, 331, 349, 349, 370, 370, 386, 386, 418, 418, 433, 433, 446, 446, 472, 472, 500, 500, 532, 532, 585, 585, 602, 602, 703, 703, 711, 711, 863, 863]}}, "density_of_states": {"bin_width_cm-1": 50, "percent_of_modes": [2, 10, 14, 11, 4, 7, 11, 8, 7, 6, 5, 3, 3, 3, 3, 0, 1, 2]}, "mean_frequency_cm-1": 328, "mean_frequency_by_element_cm-1": {"Ho": 135, "Ta": 183, "O": 432}, "debye_temperature_of_the_mean_frequency_K": 630, "widest_gap_cm-1": 50, "branch_groups": [{"branches": 26, "range_cm-1": [0, 228], "kinetic_energy_percent": {"Ho": 66, "Ta": 19, "O": 15}}, {"branches": 38, "range_cm-1": [234, 751], "kinetic_energy_percent": {"O": 95}}, {"branches": 2, "range_cm-1": [801, 900], "kinetic_energy_percent": {"O": 99}}], "zero_point_energy_meV_per_atom": 61.1, "vibrational_free_energy_meV_per_atom": {"50 K": 61, "100 K": 59, "200 K": 47, "298 K": 28, "600 K": -68, "1000 K": -251}, "vibrational_entropy_J_per_K_mol_atoms": {"50 K": 2.0, "100 K": 6.4, "200 K": 15.2, "298 K": 22.3, "600 K": 37.6, "1000 K": 49.8}, "isochoric_heat_capacity_J_per_K_mol_atoms": {"50 K": 4.0, "100 K": 9.2, "200 K": 16.1, "298 K": 19.7, "600 K": 23.3, "1000 K": 24.3}, "isochoric_specific_heat_at_298_K_J_per_g_K": 0.275, "mean_on_site_force_constant_N_per_m": {"Ho": 224, "Ta": 516, "O": 207}, "rms_displacement_along_one_axis_at_298_K_Å": null, "rms_displacement_along_one_axis_at_0_K_Å": null, "rms_displacement_by_axis_at_298_K_Å": null}, "structure": {"cell": {"a": 7.48, "b": 10.425, "c": 7.38}, "sites": [["Ho", "4a", 0.0354, 0, 0], ["Ho", "8c", 0.2322, 0.2679, 0.759], ["Ta", "4a", 0.5019, 0, 0], ["O", "4b", 0, 0.1292, 0.25], ["O", "4b", 0, 0.5699, 0.25], ["O", "4b", 0, 0.8607, 0.25], ["O", "8c", 0.1797, 0.371, 0.0448], ["O", "8c", 0.2063, 0.377, 0.4757]], "relaxed_in": "r²SCAN", "starting_structure": "a calculated one from the Materials Project"}, "ground_state": {"method": "r²SCAN", "program": "our DFT code", "energy_above_hull_meV_per_atom": 0, "magnetic_order_without_4f_moments": "none"}, "notes_on_the_results": {"notes": ["The zone's boundary is listed only where a wave doubles the cell. The softest mode there has 64% of its kinetic energy on Ho and 35% on O. O moves furthest.", "A mode at Γ or on the zone's boundary is too soft, beside the calculation's noise, to be sure of its frequency or that it's real, so the displacements are unsettled and may be far off, and the sums at 50 to 200 K are less sure than the rest."]}, "run_times": {"this_property": ["Our DFT code, r²SCAN single point (22 atoms, 4×4×4 k-mesh): 19 s on 4 vCPUs (AMD EPYC).", "Our DFT code, r²SCAN single point, 157 runs: from 12 s (22 atoms, 4×4×4 k-mesh) to 42 s (44 atoms, 32 k-points) on 16 vCPUs, summing to 76 min.", "Our DFT code, r²SCAN DFPT permittivity and Born charges with their ground state (22 atoms, 36 k-points, 144-point k-mesh for the field's response in a reduced basis): 2.6 min on 16 vCPUs (AMD EPYC).", "phonopy, phonon spectrum and thermal properties from given force constants (22 atoms): 4 s on 4 vCPUs (AMD EPYC).", "phonopy, phonon density of states from given force constants (22 atoms): 3 s on 4 vCPUs (AMD EPYC).", "phonopy, phonon dispersion from given force constants (22 atoms): 2 s on 4 vCPUs (AMD EPYC).", "Together these used 21 vCPU-hours."]}}